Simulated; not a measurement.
{"formula": "Y2AgGa3", "space_group": "P6_3/mmc", "property": "relaxed structure and formation energy", "method": {"name": "r²SCAN", "program": "dft", "known_error": "On alloys and other crystals with few anions or none in our tests, it missed measured formation enthalpies by 0.05 eV per atom and volumes by 1.5% on average. Its competing phases and elements may have used any of our builds. Put on one zero, their energies agreed within 0.13 meV per atom in nine of ten, but about one magnetic run in fifty ended in another state."}, "notes": ["A learned potential took the relaxation's first steps, and DFT finished it. No distortion of lower symmetry was looked for, except any that an order of spins or orbitals brings, so the crystal may be unstable against one.", "The hull is built from a list of measured and predicted phases of these elements, in the same method. Most of those were relaxed by a learned potential and then loosely by DFT, which in a few left the potential's cell as it was.", "In our tests the cohesive energies of 22 transition metals missed by 0.4 eV per atom on average, and a compound carries its elements' errors in proportion.", "The states at the Fermi level are averaged over about 0.1 eV.", "A label such as Y1 counts that element's sites, in the structure's order.", "The formation energy is relative to hcp Y (ferromagnetic in r²SCAN, unlike the real metal; the moments lower that metal by about 40 meV per Y atom), fcc Ag and α-Ga."], "caution": "Some of these results are doubtful; see the notes after them.", "values": {"formation_energy_eV_per_atom": -0.661, "energy_above_hull_meV_per_atom": 13, "cohesive_energy_eV_per_atom": 3.93, "band_gap_eV": 0.0, "states_at_fermi_level_per_eV_per_atom": 0.42, "unenhanced_sommerfeld_coefficient_mJ_per_K2_per_mol_of_atoms": 0.99, "density_g_per_cm3": 6.6, "volume_Å3_per_atom": 20.75, "magnetic_order": "none", "dimensions_of_bonding": 3, "is_polar": false, "nearest_neighbours_Å": {"Ga–Ga": 2.56, "Ag–Ga": 2.61, "Y–Ga": 3.04}, "neighbours": {"Y1": "12 Ga (6 at 3.05 and 6 at 3.23 Å) and 2 Y at 3.68 Å", "Y2": "8 Ga (4 at 3.04 and 4 at 3.27 Å), 4 Ag (2 at 3.04 and 2 at 3.27 Å) and 2 Y at 3.68 Å", "Ag": "3 Ga at 2.61 Å, 6 Y (3 at 3.04 and 3 at 3.27 Å) and 1 Ag at 3.11 Å", "Ga": "2 Ga at 2.56 Å, 1 Ag at 2.61 Å and 6 Y at 3.04 to 3.27 Å"}, "lowest_mixture_of_other_formulas": [{"formula": "YGa2", "space_group": "P6/mmm", "share_of_atoms": 0.5, "formation_energy_eV_per_atom": -0.773, "structure_is_from": "the Materials Project"}, {"formula": "YAgGa", "space_group": "Imm2", "share_of_atoms": 0.5, "formation_energy_eV_per_atom": -0.573, "structure_is_by_analogy": true}], "energy_above_that_mixture_meV_per_atom": 13}, "structure": {"cell": {"a": 8.844, "c": 7.353}, "sites": [["Y", "2b", 0, 0, 0.25], ["Y", "6h", 0.4959, 0.9918, 0.25], ["Ag", "4f", "1/3", "2/3", 0.5386], ["Ga", "12k", 0.1656, 0.3312, 0.4792]], "relaxed_in": "r²SCAN", "before_relaxation": {"source": "a guess, made by putting other elements into another crystal's structure, and relaxing or resizing it with learned potentials", "space_group": "P6_3/mmc", "cell": {"a": 8.869, "c": 7.247}, "sites": [["Y", "2b", 0, 0, 0.25], ["Y", "6h", 0.4887, 0.9774, 0.25], ["Ag", "4f", "1/3", "2/3", 0.5279], ["Ga", "12k", 0.1648, 0.3296, 0.5346]]}}, "notes_on_the_results": {"notes": ["The crystal's relaxation moved far from the starting structure.", "Another structure of this formula, one built by analogy with a form of Er₂CoGa₃, in space group P6_3/mmc too but with its atoms arranged differently, lies 6 meV per atom above the crystal.", "No lower state came from starting with parallel or opposed spins. The first, coarse run had moments, which died in the relaxation."]}, "run_times": {"relaxation_and_ground_state": ["The learned potential PET-MAD, first guess at the structure, which DFT may not use (24 atoms): 15 s on 4 vCPUs (AMD EPYC).", "r²SCAN single point, 3 runs (24 atoms): from 11 s (80 k-points, light settings) to 45 s (36 k-points, spin-polarised) on 4 vCPUs, summing to 87 s.", "r²SCAN single point, 10 runs: from 12 s (24 atoms, 80 k-points, spin-polarised, light settings) to 41 s (48 atoms, 48 k-points, spin-polarised, light settings) on 16 vCPUs, summing to 3.2 min.", "r²SCAN relaxation, 2 runs (24 atoms, 5×5×5 k-mesh, spin-polarised, 12 steps): 90 to 97 s each on 16 vCPUs (AMD EPYC).", "r²SCAN single point with band energies (24 atoms, 150 k-points, bands at 68 k-points): 24 s on 16 vCPUs (Intel Xeon).", "Together these used 1.9 vCPU-hours."]}}